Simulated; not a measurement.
{"step": "TiI4* + SiCl3* → TiI3* + SiCl3I*", "face": "C54-TiSi₂(131)", "about": "Part of a network of reactions for the thermal atomic layer deposition of TiSi2 on itself. The slab was cut from the crystal at rev-vdW-DF2's lattice (a = 4.805, b = 8.267, c = 8.541 Å), and is 7.5 Å thick, with its lowest 50% of atoms held and Si and Ti outermost. In rev-vdW-DF2 its surface energy is 10% above that of the lowest face that was tried, (111), at chemical potentials midway between those of the film's equilibria with its two neighbouring solids. In rev-vdW-DF2's tests of this slab with Cl, CO and an adatom, a finer k-mesh than the energies' moved an energy of adsorption by up to 0.01 eV (0.8%), a wider cell (where the site was the same) by 0.008 eV (0.5%), and more held layers by 0.01 eV (0.7%), where the percentages are of those energies' mean size. By rev-vdW-DF2's static energies this ending would take up more Si even at the film's Si-poor limit, so a lone fragment here binds to a face that would probably be partly covered. The film is taken to be this form of the crystal, though it may grow in another, or be amorphous.", "method": "Plane-wave PAW DFT in our DFT code. rev-vdW-DF2 made the structures and vibrations, from starts that learned potentials proposed, and r²SCAN+rVV10, optB88-vdW and RPBE are single points on those structures. optB88-vdW is close kin to rev-vdW-DF2, so their agreement shows little, and RPBE has no dispersion, so it binds large fragments too weakly. A star marks what is adsorbed. Each fragment is alone in its cell on a clean face, where a film that grows is crowded and rough. Energies are electronic, with no zero-point energy unless they say so. The slab is Ti24Si48, with its lowest 36 atoms held, in a cell of 1.11 nm² by 25 Å, with a dipole correction. Its k-mesh is 2×2 shifted for structures and 3×3 shifted for energies, which are extrapolated from a Gaussian smearing of 0.2 eV. Each energy had a search for lower electronic states. rev-vdW-DF2's also tested for a magnet, and the other methods have spin only where it found one. Reactants and products are each at their lowest found, and apart, from runs that aren't among those timed here. For a metal complex that any cycle doses, a whole silane, H2, O2, O3 and N2O, that is only among the forms in which it lands from the gas.", "search": "The learned potential PET-MAD began 36 scans and 80 guesses with the bonds half made, and refined the lowest.", "known_errors": ["Against 9 binding energies of H, O and small molecules on Ru, Rh and Ir, derived from measurements, the mean absolute error was 0.33 eV (29% of the mean size) in rev-vdW-DF2, 0.49 (43%) in r²SCAN+rVV10, 0.33 (29%) in optB88-vdW and 0.29 (25%) in RPBE. In rev-vdW-DF2, all of them were too strong. RPBE's error is mostly that of NH₃ and two alkanes, which it binds too weakly or not at all. In rev-vdW-DF2, 7 differences between them of over 0.2 eV (0.61 on average) were 25% off, and 100% had the right sign. So rev-vdW-DF2 missed our pass mark (0.2 eV and 25%, with differences under 50% off and 85% right in sign). Trends between faces are barely tested. No measured case had a halogen, a precursor or a large ligand, or was on Mo or a compound.", "In all 26 whole reactions that were checked against tabulated enthalpies (of metal halides, carbonyls and RuO₄), all four methods put the way from the gaseous precursor to the film too far uphill, by a mean 1.6 to 1.9 eV a molecule (47% to 57% of the mean size). Their spread doesn't show this error, and how it's shared among the steps is unknown.", "A random 162 steps were searched again on PET-MAD alone, about three times as hard and from another seed. In rev-vdW-DF2 its top was over 0.1 eV lower (about 14% of a typical barrier) in 24, and that much higher in 11. Only 10 of the lower ones were converged saddles that lead to the products, and those were at most 0.5 eV lower.", "As a test of the program alone, VASP made r²SCAN+rVV10 single points on the same structures for 1099 steps of smaller fragments without spin. Its barriers differed from our DFT code's by a mean 0.004 eV (0.6% of their mean size), and by at most 0.03."], "outcome": "Its barrier is unknown, which doesn't show that the step is slow. The search with the potential found no path from these reactants to these products.", "reaction_energy_eV": {"rev-vdW-DF2": 0.68, "r²SCAN+rVV10": 0.78, "optB88-vdW": 0.56, "RPBE": 0.51, "range": "0.27 eV, 43% of their mean size (0.22 eV without RPBE)", "signs": "agree"}, "run_times": ["a search for a fragment's poses with the learned potential PET-MAD (125 atoms): 1,738 s on 16 vCPUs (AMD EPYC).", "a search for a step's saddles with the learned potential PET-MAD (129 atoms): 5,906 s on 16 vCPUs (Intel Xeon)."]}